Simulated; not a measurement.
{"material": "amorphous SiO₂/largely crystalline HfO₂ with an oxide layer of 50% Ca and 50% La, at 3.6×10¹⁴ cations/cm²", "family": "thinner and thicker dipole layers between amorphous silica and largely crystalline hafnia", "design": {"dopant": "Ca", "codopant": "La", "share": 50, "cations": 4}, "added_cations_1e14_per_cm2": {"Ca": 1.81, "La": 1.81}, "method": "Learned potentials made this structure. NEP89 quenched the two films, and PET-MAD relaxed them, and then, with every mass set to 25 u, melted the middle of the stack at 5000 K, held it at 3200 K for 4.5 ps, cooled it to 1400 K in 9 ps and then to 100 K, and relaxed it. r²SCAN at 500 eV (PAW, Γ point, dipole correction) then relaxed it for up to 12 steps, towards 0.12 eV/Å. Atoms tagged 0 stayed where the potentials put them, and those tagged 2 moved as one body. The undoped stacks' and crystalline oxides' values were calculated beforehand in the DFT code, with the same PAW files. A threshold shift is the vacuum step of a blank, which is the same stack with a layer of HfO₂, less this stack's. The blank's layer has as many cations as this one. What HSE06 adds to the blank is taken from a blank with eight. No cell was tested for whether bonds still join the silica to the hafnia.", "check_against_measurements": "At this dose the method failed its check. With La, Al and Y, mean shifts from the blank were 0.165 V off, where predicting no shift gives 0.166, though the three came out in the measured order. From the stack with no layer, which wasn't the check's zero, they were 0.05 V off. The measured values were interpolated or scaled from other doses, and the other elements and quantities are unchecked at this one. No measured shift was compared for Ca. Measured with La alone, in other stacks: −55 mV for each 10¹⁴/cm² (Suarez-Segovia et al., IEEE Electron Device Letters), and −0.35 V from a cap of unknown dose (Sato et al., VLSI Symposium 2008).", "limits": "There is no silicon channel, gate metal or fixed charge, and the layer was put at the interface by hand. The potentials have no explicit long-range electrostatics. PET-MAD's energies favour large dipoles more than r²SCAN's do, so it probably exaggerates differences between layers. The slab's free faces can set its gap. The melt's height is fixed by an assumed volume for each oxide, which the added thickness mostly repeats.", "note": "This is one small glass. Its step scatters from glass to glass by 0.6 to 1.2 V, depending on the layer, so only the mean of many is a prediction. A state's shares are as the DFT code divides it among the atoms, and another division would give other shares.", "zero_of_the_shifts": "The blank only adds HfO₂ to HfO₂, which should shift nothing, yet its vacuum step lies 0.21 ± 0.05 V from that of the stack with no layer, for an unknown cause. So the zero of these shifts is unsure by about that much, and those from the blank were mostly more negative than the measured ones.", "threshold_shift_of_all_cells_V": {"mean": -0.35, "standard_error": 0.078, "cells": 127, "mean_from_the_stack_with_no_layer": -0.136}, "r2SCAN": {"vacuum_step_hafnia_less_silica_eV": -0.389, "slab_gap_eV": 4.214, "highest_filled_state_shares": {"O": 0.95, "Si": 0.0, "Hf": 0.05, "La": 0.0, "Ca": 0.0}, "lowest_empty_state_shares": {"O": 0.49, "Si": 0.04, "Hf": 0.28, "La": 0.04, "Ca": 0.15}, "threshold_shift_V": -1.058, "largest_force_left_eV_per_angstrom": 0.643, "dopants": {"Ca": {"effective_coordination_number": 3.87, "oxygen_bond_angstrom": 2.28, "share_of_its_oxygens_on_Si": 0.38, "share_of_its_oxygens_on_Hf": 0.75}, "La": {"effective_coordination_number": 5.74, "oxygen_bond_angstrom": 2.428, "share_of_its_oxygens_on_Si": 0.08, "share_of_its_oxygens_on_Hf": 0.92}}, "Si_O_Si_bridges": 47, "oxygens_on_one_Si": 3, "O_O_bonds": 0}, "structure_from_the_learned_potentials": {"cell_angstrom": [10.5, 10.5, 28.0], "elements": "O Si O O O O Si O O O Si O O Si O O Si Si Si O O Si O O O Si Si O Si O O O Si O O Si Si O O Si O Si O Si O O O O Si Si O O Si O O Si O O Si O O O O O O O Si O O O Si O O O Hf O O O O O Hf O O Hf O O Hf O O O Hf O O O Hf O O O Hf O Hf O O O O O O O O O O O Hf O O Hf Hf Hf O O Hf O O Hf Hf Hf Hf Hf Hf Hf O O O Hf Hf Hf O O O O O O Hf O O La O Ca Ca O O La O", "tags": "010010001011001101110100101100110100100110001000000100100001011101101111112212221112112212212112212111222112122222112122222121222111111121111212111111111", "positions_angstrom": [[7.891, 5.193, 6.49], [9.319, 1.971, 10.804], [6.822, 0.282, 8.22], [1.609, 0.13, 8.171], [1.981, 1.556, 10.412], [0.536, 1.276, 6.049], [8.693, 3.921, 7.155], [8.406, 7.182, 8.192], [3.539, 8.988, 12.108], [0.491, 7.145, 8.084], [8.756, 4.785, 10.196], [7.864, 1.764, 10.041], [2.058, 3.404, 5.541], [9.74, 7.282, 9.13], [9.788, 6.012, 10.196], [7.061, 8.964, 10.123], [4.563, 2.6, 8.429], [2.385, 7.958, 11.62], [3.313, 5.124, 11.66], [7.292, 5.272, 10.765], [5.439, 8.671, 7.924], [9.86, 8.239, 11.973], [3.94, 5.146, 5.402], [1.858, 6.798, 5.811], [3.094, 5.232, 10.043], [4.308, 0.776, 6.1], [5.971, 6.189, 11.104], [9.577, 7.103, 13.151], [6.03, 9.64, 9.074], [7.02, 7.79, 6.017], [5.985, 9.931, 12.361], [3.908, 1.129, 12.088], [7.302, 1.797, 8.486], [9.787, 8.389, 10.296], [4.41, 7.724, 5.656], [0.564, 7.515, 6.488], [7.082, 8.905, 11.752], [9.622, 7.086, 5.86], [4.414, 2.258, 5.352], [3.218, 2.263, 11.154], [0.965, 8.597, 12.124], [1.221, 1.483, 8.973], [6.127, 2.892, 8.527], [3.434, 6.524, 6.138], [4.926, 5.279, 11.953], [3.928, 3.719, 7.474], [5.436, 10.142, 5.743], [4.317, 1.161, 7.692], [8.194, 6.815, 6.611], [3.628, 3.622, 5.886], [8.135, 2.38, 7.202], [4.921, 0.26, 16.99], [0.884, 2.815, 6.47], [3.536, 6.479, 7.748], [10.198, 1.622, 9.456], [1.424, 10.497, 6.549], [8.848, 4.271, 8.715], [2.868, 0.084, 5.812], [5.616, 8.594, 6.307], [9.23, 3.632, 11.22], [0.703, 9.109, 6.23], [6.585, 7.353, 12.079], [2.864, 3.594, 12.063], [4.816, 10.184, 10.043], [10.112, 3.799, 6.381], [4.167, 2.723, 9.966], [3.586, 6.607, 9.331], [1.507, 2.741, 7.986], [5.156, 6.782, 9.842], [8.564, 9.213, 12.304], [4.535, 10.184, 11.66], [2.657, 7.784, 10.0], [5.085, 8.845, 15.294], [6.601, 0.738, 19.053], [10.12, 0.586, 21.119], [8.373, 9.97, 20.832], [7.602, 8.318, 15.314], [6.621, 9.648, 22.644], [8.371, 7.247, 20.64], [8.368, 1.997, 20.633], [10.26, 4.309, 16.159], [3.251, 5.906, 19.038], [0.308, 6.248, 15.854], [4.869, 8.501, 22.221], [10.004, 6.054, 19.036], [0.905, 1.375, 16.74], [1.369, 8.502, 22.225], [1.369, 4.724, 20.835], [3.554, 5.921, 14.7], [4.869, 9.971, 20.829], [8.369, 3.248, 22.219], [10.072, 0.888, 18.915], [8.37, 4.722, 20.832], [5.373, 5.544, 16.889], [8.2, 1.83, 18.404], [3.121, 1.955, 22.588], [3.124, 7.207, 22.597], [6.513, 5.392, 14.621], [6.62, 5.836, 21.123], [3.447, 2.862, 17.568], [10.385, 10.171, 17.202], [6.554, 8.249, 18.007], [4.867, 4.723, 20.833], [6.616, 7.208, 22.592], [6.619, 1.956, 22.586], [1.178, 4.114, 17.624], [3.062, 0.85, 19.019], [4.866, 7.248, 20.637], [3.794, 7.68, 17.086], [4.867, 1.997, 20.632], [10.116, 1.954, 22.591], [1.369, 9.972, 20.832], [3.119, 0.586, 21.117], [1.366, 7.25, 20.642], [1.658, 9.23, 17.367], [6.665, 9.555, 16.556], [8.371, 8.5, 22.223], [5.12, 6.732, 15.255], [3.118, 9.648, 22.645], [1.366, 1.999, 20.635], [4.868, 3.248, 22.218], [10.121, 9.647, 22.648], [10.117, 7.205, 22.601], [8.34, 6.98, 18.504], [10.119, 5.838, 21.126], [1.651, 2.274, 18.358], [1.368, 3.25, 22.221], [6.621, 0.585, 21.117], [3.118, 5.838, 21.125], [9.479, 7.738, 15.291], [9.531, 8.301, 17.448], [8.592, 3.859, 15.007], [8.27, 0.376, 16.931], [7.168, 4.428, 16.389], [4.859, 1.722, 18.425], [4.944, 6.774, 18.481], [6.619, 4.396, 22.646], [6.71, 5.856, 19.053], [8.906, 3.462, 17.528], [0.952, 3.384, 14.876], [2.534, 6.44, 12.233], [10.119, 4.395, 22.648], [3.401, 9.624, 16.263], [3.117, 4.396, 22.648], [8.347, 6.005, 16.721], [1.424, 6.908, 18.054], [6.406, 2.844, 17.535], [2.915, 4.158, 15.807], [8.209, 5.061, 13.237], [2.574, 0.022, 14.777], [10.246, 9.578, 15.205], [0.745, 1.149, 14.136], [9.84, 1.3, 12.132]]}, "structure_after_r2SCAN": {"cell_angstrom": [10.5, 10.5, 28.0], "elements": "O Si O O O O Si O O O Si O O Si O O Si Si Si O O Si O O O Si Si O Si O O O Si O O Si Si O O Si O Si O Si O O O O Si Si O O Si O O Si O O Si O O O O O O O Si O O O Si O O O Hf O O O O O Hf O O Hf O O Hf O O O Hf O O O Hf O O O Hf O Hf O O O O O O O O O O O Hf O O Hf Hf Hf O O Hf O O Hf Hf Hf Hf Hf Hf Hf O O O Hf Hf Hf O O O O O O Hf O O La O Ca Ca O O La O", "tags": "010010001011001101110100101100110100100110001000000100100001011101101111112212221112112212212112212111222112122222112122222121222111111121111212111111111", "positions_angstrom": [[7.891, 5.193, 6.49], [9.325, 1.92, 10.709], [6.822, 0.282, 8.22], [1.609, 0.13, 8.171], [1.934, 1.596, 10.432], [0.536, 1.276, 6.049], [8.693, 3.921, 7.155], [8.406, 7.182, 8.192], [3.604, 8.995, 12.002], [0.491, 7.145, 8.084], [8.797, 4.786, 10.184], [7.84, 1.789, 10.034], [2.058, 3.404, 5.541], [9.74, 7.282, 9.13], [9.801, 6.026, 10.178], [7.108, 9.02, 10.099], [4.563, 2.6, 8.429], [2.405, 8.018, 11.534], [3.339, 5.189, 12.062], [7.333, 5.184, 10.818], [5.439, 8.671, 7.924], [9.912, 8.244, 11.852], [3.94, 5.146, 5.402], [1.858, 6.798, 5.811], [3.206, 5.26, 10.303], [4.308, 0.776, 6.1], [6.051, 6.213, 11.078], [9.702, 6.922, 12.797], [6.03, 9.64, 9.074], [7.02, 7.79, 6.017], [6.044, 9.98, 12.329], [3.912, 1.138, 12.053], [7.302, 1.797, 8.486], [9.79, 8.451, 10.205], [4.41, 7.724, 5.656], [0.564, 7.515, 6.488], [7.143, 8.941, 11.725], [9.622, 7.086, 5.86], [4.414, 2.258, 5.352], [3.2, 2.306, 11.156], [0.984, 8.746, 11.981], [1.221, 1.483, 8.973], [6.127, 2.892, 8.527], [3.434, 6.524, 6.138], [5.005, 5.518, 12.106], [3.928, 3.719, 7.474], [5.436, 10.142, 5.743], [4.317, 1.161, 7.692], [8.194, 6.815, 6.611], [3.628, 3.622, 5.886], [8.135, 2.38, 7.202], [4.952, -0.42, 16.441], [0.884, 2.815, 6.47], [3.536, 6.479, 7.748], [10.163, 1.561, 9.349], [1.424, 10.497, 6.549], [8.848, 4.271, 8.715], [2.868, 0.084, 5.812], [5.616, 8.594, 6.307], [9.359, 3.579, 11.118], [0.703, 9.109, 6.23], [6.687, 7.397, 11.986], [2.887, 3.572, 12.101], [4.838, 10.223, 10.019], [10.112, 3.799, 6.381], [4.147, 2.705, 9.948], [3.631, 6.514, 9.378], [1.507, 2.741, 7.986], [5.253, 6.701, 9.761], [8.633, 9.186, 12.294], [4.58, 10.213, 11.633], [2.714, 7.769, 9.939], [5.138, 8.117, 14.769], [6.6, 0.001, 18.489], [10.118, -0.148, 20.555], [8.37, 9.236, 20.268], [7.701, 7.736, 14.874], [6.618, 8.914, 22.08], [8.369, 6.513, 20.076], [8.365, 1.263, 20.068], [10.213, 3.756, 15.838], [3.257, 5.219, 18.484], [0.359, 5.658, 15.394], [4.867, 7.767, 21.657], [9.98, 5.341, 18.471], [0.919, 0.788, 16.275], [1.366, 7.769, 21.66], [1.366, 3.99, 20.27], [3.477, 5.148, 13.881], [4.867, 9.237, 20.265], [8.366, 2.514, 21.654], [10.08, 0.23, 18.414], [8.368, 3.988, 20.268], [5.21, 4.804, 16.261], [8.191, 1.151, 17.889], [3.118, 1.222, 22.024], [3.122, 6.473, 22.033], [6.566, 4.808, 14.223], [6.617, 5.102, 20.559], [3.467, 2.212, 17.076], [10.458, 9.556, 16.743], [6.522, 7.553, 17.484], [4.865, 3.989, 20.269], [6.614, 6.474, 22.028], [6.616, 1.222, 22.022], [1.213, 3.49, 17.18], [3.066, 0.147, 18.457], [4.863, 6.514, 20.073], [3.753, 6.886, 16.418], [4.865, 1.263, 20.068], [10.114, 1.22, 22.027], [1.366, 9.238, 20.267], [3.117, -0.148, 20.553], [1.364, 6.516, 20.078], [1.724, 8.593, 16.884], [6.698, 8.915, 16.078], [8.368, 7.766, 21.659], [5.047, 6.043, 14.612], [3.116, 8.915, 22.08], [1.364, 1.265, 20.07], [4.866, 2.514, 21.654], [10.119, 8.913, 22.084], [10.114, 6.471, 22.036], [8.346, 6.339, 17.97], [10.116, 5.104, 20.562], [1.678, 1.646, 17.888], [1.365, 2.516, 21.656], [6.619, -0.149, 20.552], [3.116, 5.104, 20.561], [9.576, 7.205, 14.878], [9.597, 7.697, 17.055], [8.548, 3.175, 14.693], [8.314, -0.28, 16.428], [7.14, 3.809, 16.028], [4.861, 1.022, 17.888], [4.935, 6.054, 17.872], [6.616, 3.662, 22.082], [6.708, 5.103, 18.403], [8.863, 2.882, 17.195], [0.885, 2.865, 14.503], [2.438, 6.59, 12.278], [10.116, 3.661, 22.084], [3.44, 8.941, 15.746], [3.115, 3.662, 22.084], [8.42, 5.39, 16.186], [1.421, 6.309, 17.595], [6.405, 2.15, 17.043], [2.871, 3.545, 15.378], [8.372, 4.568, 13.064], [2.636, -0.576, 14.361], [10.326, 9.034, 14.779], [0.785, 0.663, 13.747], [9.781, 1.171, 12.0]]}, "run_times": ["melt and quench of 2 cells with the learned potential PET-MAD, 64 runs (153 atoms): 2,078 to 5,791 s each on 4 vCPUs (AMD EPYC, Intel Xeon).", "r²SCAN relaxation, 127 runs (153 atoms): 92 to 796 s each on 16 vCPUs (AMD EPYC, Intel Xeon).", "HSE06 single point, 4 runs (153 atoms): 467 to 1,190 s each on 16 vCPUs (AMD EPYC, Intel Xeon)."]}